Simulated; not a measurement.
{"formula": "Nb4GeB2P", "space_group": "P-6m2", "property": "electric field gradients and quadrupole couplings", "method": {"name": "r²SCAN", "program": "dft", "known_error": "In our tests on 74 crystals, 83 quadrupole couplings of various elements lay typically 10% from the measured ones, and within 25% four times in five, though small ones can be far off."}, "notes": ["The gradients are for atoms at rest. Vzz is the tensor's principal value of largest size. A coupling is the size of eQVzz/h, for the isotope's tabulated quadrupole moment Q (Stone, IAEA, INDC(NDS)-0833, 2021). A site's number counts its element's sites in the structure's order.", "At Nb1, Nb2, Ge and P, a coarser mesh of k-points may change the gradient by up to a quarter, or by 0.04 × 10²¹ V/m² where it is small."], "caution": "Some of these results are doubtful; see the notes after them.", "structure": {"cell": {"a": 3.32, "c": 12.197}, "sites": [["Nb", "2g", 0, 0, 0.361], ["Nb", "2h", "1/3", "2/3", 0.1586], ["Ge", "1a", 0, 0, 0], ["B", "2i", "2/3", "1/3", 0.2573], ["P", "1d", "1/3", "2/3", 0.5]], "relaxed_in": "r²SCAN", "starting_structure": "a calculated one from the Open Quantum Materials Database"}, "values": {"sites": {"Nb1": {"Vzz_1e21_V_per_m2": -3.13, "asymmetry": 0.0, "isotope": "93Nb", "quadrupole_coupling_size_MHz": 24.2, "highest_NQR_line_MHz": 4.04}, "Nb2": {"Vzz_1e21_V_per_m2": -0.13, "asymmetry": 0.0, "isotope": "93Nb", "quadrupole_coupling_size_MHz": 1.0, "highest_NQR_line_MHz": 0.167}, "Ge": {"Vzz_1e21_V_per_m2": -15.1, "asymmetry": 0.0, "isotope": "73Ge", "quadrupole_coupling_size_MHz": 71.4, "highest_NQR_line_MHz": 11.9}, "B": {"Vzz_1e21_V_per_m2": -0.04}, "P": {"Vzz_1e21_V_per_m2": -1.84, "asymmetry": 0.0}}}, "ground_state": {"method": "r²SCAN", "program": "dft", "energy_above_hull_meV_per_atom": 68, "magnetic_order": "none"}, "notes_on_the_results": {"notes": ["By Löwdin's projections, B's p orbital along the axis of Vzz holds 0.90 electrons, and the two across it 0.86 each on average. These counts move charge from anions to cations, so they compare only between sites with like neighbours, and to about 0.03 electron. In our tests an imbalance of under 0.2 electron followed the gradient poorly.", "At B the asymmetry comes out as 0.00, with Vzz along c, and 11B's coupling and highest NQR line as 0.039 and 0.02 MHz. Only Vzz is given as a value, and it shows only that the gradient is near zero, since in a metal so small a one may be mostly the k-mesh's noise."]}, "run_times": {"this_property": ["r²SCAN single point with electric field gradients (8 atoms, 4,375 k-points): 14 s on 16 vCPUs (AMD EPYC).", "r²SCAN single point with electric field gradients (8 atoms, 2,166 k-points): 34 s on 4 vCPUs (AMD EPYC).", "r²SCAN single point (8 atoms, 900 k-points): 25 s on 4 vCPUs (AMD EPYC).", "Together these used 7.7 vCPU-minutes."]}}